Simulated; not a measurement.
{"film": "amorphous In–Ga oxide (In:Ga = 1:5)", "defect": "one added H", "method": "Plane-wave PAW DFT in VASP 6.6.1, with the potentials In_d, Ga_d_GW, Zn, O and H, at 450 eV, in a periodic amorphous cell of about 72 metal atoms, made self-consistent at the one k-point (¼, ¼, ¼). Each run begins with a rough one in PBEsol, which in a charged cell gives a BRMIX warning, as it starts from neutral atoms. Every run is a single point at a structure that r²SCAN relaxed in our DFT code, in a cell that a learned potential had quenched. A defect's structure is a minimum from a search about one site. It needn't be the lowest there, nor its charge the stable one. The cell has one defect for about 100 O, and a uniform background cancels any charge. Its O are matched to the perfect film's by the least movement, which also names any vacant site, and a distance from the defect is from the nearest of that site and its H. r²SCAN and LAK are meta-GGAs, and HSE06 is a screened hybrid. A quadrupole coupling, as NMR sees it, is C_Q = eQV_zz/h, where V_zz is the largest principal value in size of the electric field gradient at the nucleus, with the atoms at rest and no spin. η is that tensor's asymmetry, from 0 to 1, and near 1 the sign of C_Q means little. Q is 2.85783 for ²H, −25.58 for ¹⁷O, 772 for ¹¹⁵In, 107 for ⁷¹Ga and 122 for ⁶⁷Zn, in mb (Pyykkö, Mol. Phys. 116, 1328, 2018), the last good to 8%. The cores are frozen, so their polarisation is left out. The atoms described are any H, any hydroxyl's O, the nearest metal to any H on metal and, where electrons are trapped, the nearby metal or pair of metals whose spheres gain most s electrons in r²SCAN. Beside an H, those must also match the metals that hold the electrons in our DFT code. If that leaves no O or no metal, the most changed one is added, which is that within 4 Å whose 1s level the defect moves most, up or down. In, Ga and Zn count as bonded to O within 2.65, 2.35 and 2.5 Å, and to H within 2.45, 2.2 and 2.25, and H to O within 1.3.", "film's_making": "The film is modelled by 8 cubic, periodic and stoichiometric cells of 180 atoms, with no surface and no hydrogen of their own. A learned potential cooled each from a melt, at 10 K/ps from 1,900 to 700 K, at no pressure. r²SCAN relaxed the cells to zero pressure, though a cube keeps a shear stress of about 1 GPa, and aged them: it put a vacancy (neutral, and +2) or a proton at each O, or a hydride beside each metal atom, relaxed, undid that and relaxed again, and kept any form that was over 0.04 eV lower with no O–O or metal–metal bond. A wider search can still find lower ones. A sputtered or ALD film isn't made so, and its structure may differ.", "known_errors": "Against PySCF's r²SCAN with all electrons in 11 small molecules, the gradients at In, Ga and Zn were on average 10 to 12% too small with the usual potentials, and 2 to 4% with semicore ones, which free the next s and p shells. With either they were about 4% too small at O, and 3% too large at H. In four cells of amorphous InGaZnO₄, semicore potentials raised In's by 10%, Ga's by 9% and Zn's by 4%. No value here is corrected for that. In five defects' cells with the usual potentials, a cutoff of 600 eV or four k-points moved an element's in r²SCAN by under 1% on average. No larger cell was tried, and no second code has repeated a film.", "lab_check": "Against seven measured couplings of Zn, Ga and O in crystalline oxides and hydroxides, r²SCAN's median miss was 20%, which misses our bar of 15%, LAK's 20% and HSE06's 18%. r²SCAN's were 20 to 26% too small at three Ga, 43% at the one Zn, and up to 17% too large at three O. With semicore potentials, which we tried afterwards, its median miss was 18%. We found none at In or H, or in a film.", "series": "Quadrupole couplings: added H atoms in amorphous In–Ga oxide (In:Ga = 1:5)", "cell": {"name": "cell 2, site 125", "atoms_with_no_defect": "In12 Ga60 O108", "side_Å": 12.98, "film's_density_g/cm³": 5.5}, "charge": "−1", "hydrogen_is": "a hydroxyl", "atoms_within_4_Å_of_the_defect_or_described_below,_by_their_numbers_in_this_cell,_xyz_in_Å": "H 180: 0.00 0.00 0.00; O 153: -0.10 -0.58 0.76; O 144: -1.30 0.10 -1.91; Ga 35: 1.25 -1.96 0.57; Ga 68: -2.09 1.44 -0.90; O 112: 0.20 -2.49 -1.01; O 118: -2.03 1.54 0.95; In 1: -2.07 -1.50 0.99; Ga 29: -1.18 -1.72 -2.01; O 125: 2.60 -1.23 -0.45; O 127: 2.34 0.84 1.68; O 97: -0.91 2.93 -0.91; Ga 55: 2.30 2.54 0.94; O 135: -0.75 -2.62 2.30; Ga 69: -1.10 3.23 1.04; O 96: 1.91 -1.78 2.43; Ga 51: 1.83 -0.12 3.19; Ga 48: 3.70 0.00 0.34; O 86: 1.97 3.06 -0.93; Ga 52: -2.27 1.14 2.79; O 176: 0.70 3.44 1.54; O 122: -2.57 -2.59 -1.19; O 106: -2.42 -0.69 3.04; O 168: 0.10 -0.07 3.98; In 0: -4.45 -1.12 -0.38", "about_this_form": ["Its H is bonded as at charge +1, and metals nearby trap the two further electrons. Except in Ga-rich films with no In, such forms nearly always lie over their site's form at +1 in HSE06, even with the Fermi level at the conduction edge.", "The film doesn't go back once this defect is undone, so its changes include a lasting rearrangement."], "nuclei": [{"nucleus": "²H of atom 180", "is": "a hydroxyl's H", "neighbours_(and_how_many_O_each_metal_has)": "nearest O at 0.965 and 2.31 Å; its O has Ga at 1.94 Å (5 O), In at 2.18 Å (5 O)", "C_Q_MHz": {"r²SCAN": 0.304, "LAK": 0.304, "HSE06": 0.305}, "η": {"r²SCAN": 0.06, "LAK": 0.06, "HSE06": 0.06}}, {"nucleus": "¹⁷O of atom 153", "is": "a hydroxyl's O", "neighbours_(and_how_many_O_each_metal_has)": "Ga at 1.94 Å (5 O), In at 2.18 Å (5 O); H at 0.965 Å", "from_the_defect_Å": 0.96, "in_the_perfect_film": "Ga at 1.91 Å (5 O), In at 2.00 Å (6 O), In at 2.09 Å (6 O)", "moved_from_there_Å": 3.04, "in_the_perfect_film_in_r²SCAN": {"C_Q_MHz": 5.41, "η": 0.27}, "C_Q_MHz": {"r²SCAN": -6.84, "LAK": -7.1, "HSE06": -6.83}, "η": {"r²SCAN": 0.87, "LAK": 0.77, "HSE06": 0.89}}, {"nucleus": "¹¹⁵In of atom 0", "is": "a metal with a share of the trapped electrons", "neighbours": "O at 2.09, 2.21, 2.27 and 2.51 Å; nearest metal In at 2.77 Å", "from_the_defect_Å": 4.6, "in_the_perfect_film": "O at 2.00, 2.02, 2.13, 2.22, 2.55 and 2.57 Å; nearest metal Ga at 3.17 Å", "moved_from_there_Å": 0.25, "s_electrons_gained_in_r²SCAN": 0.13, "in_the_perfect_film_in_r²SCAN": {"C_Q_MHz": -429, "η": 0.26}, "C_Q_MHz": {"r²SCAN": -386, "LAK": -397, "HSE06": -405}, "η": {"r²SCAN": 0.29, "LAK": 0.28, "HSE06": 0.28}}, {"nucleus": "¹¹⁵In of atom 1", "is": "a metal with a share of the trapped electrons", "neighbours": "O at 2.17, 2.18, 2.24, 2.34 and 2.48 Å; nearest metal In at 2.77 Å", "from_the_defect_Å": 2.74, "in_the_perfect_film": "O at 2.09, 2.10, 2.11, 2.17, 2.25 and 2.39 Å; nearest metal Ga at 2.92 Å", "moved_from_there_Å": 0.24, "s_electrons_gained_in_r²SCAN": 0.11, "in_the_perfect_film_in_r²SCAN": {"C_Q_MHz": 242, "η": 0.52}, "C_Q_MHz": {"r²SCAN": -298, "LAK": -311, "HSE06": -319}, "η": {"r²SCAN": 0.47, "LAK": 0.44, "HSE06": 0.46}}], "other_atoms_within_4_Å": {"columns": "the atom (and its neighbours), its distance from the defect in Å, C_Q in MHz in the perfect film in r²SCAN, the same here in r²SCAN, LAK and HSE06, and η here in r²SCAN", "rows": ["O 144 (Ga3) 2.31 3.64 -4.63 -4.36 -4.81 0.76", "Ga 35 (5 O, was 4 O) 2.39 17.8 -8.1 -8.1 -8.3 0.13", "Ga 68 (4 O, was 5 O) 2.69 -20.4 -23.2 -23.4 -24.3 0.61", "O 112 (Ga3, was InGa2) 2.70 5.43 5.04 4.71 5.22 0.09", "O 118 (Ga3) 2.72 4.53 5.85 5.46 6.05 0.70", "Ga 29 (4 O) 2.90 18.6 15.5 15.7 16.1 0.39", "O 125 (Ga3) 2.91 4.80 4.64 4.24 4.86 0.10", "O 127 (Ga3) 3.00 4.86 5.38 5.00 5.60 0.62", "O 97 (Ga3) 3.20 4.85 5.17 4.83 5.37 0.68", "Ga 55 (5 O) 3.55 -12.4 -10.5 -10.7 -11.0 0.73", "O 135 (InGa3) 3.56 1.59 1.74 1.66 1.82 0.78", "Ga 69 (5 O, was 4 O) 3.57 12.9 10.9 11.2 11.4 0.72", "O 96 (Ga3) 3.57 4.99 4.42 4.13 4.57 0.56", "Ga 51 (4 O) 3.68 14.8 15.8 15.6 16.2 0.58", "Ga 48 (5 O) 3.72 21.0 20.5 20.9 21.1 0.71", "O 86 (Ga3) 3.76 5.36 5.12 4.61 5.38 0.51", "Ga 52 (4 O) 3.77 27.8 25.6 25.8 26.4 0.68", "O 176 (Ga3) 3.83 5.68 5.61 5.22 5.82 0.24", "O 122 (In2Ga2) 3.84 3.39 -3.23 -3.10 -3.38 0.63", "O 106 (In2Ga2) 3.95 -4.09 -4.17 -4.05 -4.29 0.96", "O 168 (Ga3) 3.98 4.70 4.80 4.47 5.00 0.10"]}, "run_times": ["r²SCAN ground state, with core levels and field gradients, in VASP, 2 runs (180 to 181 atoms): 622 to 843 s each on 16 vCPUs (AMD EPYC, Intel Xeon).", "LAK ground state, with core levels and field gradients, in VASP (181 atoms): 763 s on 16 vCPUs (Intel Xeon).", "HSE06 ground state, with core levels and field gradients, in VASP (181 atoms): 3,491 s on 16 vCPUs (Intel Xeon)."]}